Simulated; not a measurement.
{"formula": "ZrSb2", "space_group": "Pnnm", "property": "plasma frequency and Fermi velocity", "method": {"name": "r²SCAN", "program": "The DFT code and BoltzTraP2 26.3.1", "known_error": "In our tests on 28 metals, its plasma frequencies missed the measured ones by 13% in the median and were mostly too high, most of all in the magnets Fe and FeSn, at 1.7 and 2.6 times the measured."}, "notes": ["BoltzTraP2 interpolated the bands from 480 irreducible k-points. The sums over the Fermi surface are at 300 K, without spin–orbit coupling. The plasma frequency is Drude's, unscreened. All electrons are taken to have one mean free path λ, which isn't calculated. Correlations that make electrons heavier are left out."], "structure": {"cell": {"a": 10.059, "b": 15.064, "c": 3.924}, "sites": [["Zr", "4g", 0.0198, 0.2509, 0], ["Zr", "4g", 0.1689, 0.5071, 0], ["Sb", "4g", 0.1163, 0.0582, 0], ["Sb", "4g", 0.2714, 0.6978, 0], ["Sb", "4g", 0.3366, 0.3408, 0], ["Sb", "4g", 0.4883, 0.8976, 0]], "relaxed_in": "r²SCAN", "starting_structure": "a measured one from the Crystallography Open Database"}, "values": {"plasma_frequency_eV": 1.6, "rms_fermi_velocity_1e5_m_per_s": 3.94, "resistivity_times_mean_free_path_1e-16_ohm_m2": 80.7, "lowest_plasma_frequency_eV": 1.21, "highest_plasma_frequency_eV": 1.97, "resistivity_times_mean_free_path_along_best_axis_1e-16_ohm_m2": 56.2, "resistivity_times_mean_free_path_along_worst_axis_1e-16_ohm_m2": 134}, "ground_state": {"method": "r²SCAN", "program": "dft", "energy_above_hull_meV_per_atom": 0, "magnetic_order": "none"}, "notes_on_the_results": {"notes": ["The plasma frequency is 1.97 eV along b, 1.54 along c and 1.21 along a, with a root mean square of 1.60. On their own k-mesh, these sums have 0.16 states per eV and atom at the Fermi level.", "The resistivity times λ is 56.2 × 10⁻¹⁶ Ω m² along b, 83.7 along c and 134 along a, with a harmonic mean of 80.7."]}, "run_times": {"this_property": ["r²SCAN single point with band energies, 7 runs (24 atoms, 72 k-points): from 24 s (bands at 36 k-points) to 2.2 min (bands at 480 k-points) on 16 vCPUs (AMD EPYC), summing to 9.8 min.", "BoltzTraP2, band interpolation and Boltzmann transport, 4 runs (24 atoms, 10 bands): from 2 s (36 irreducible k-points) to 3 s (480 irreducible k-points) on 4 vCPUs (AMD EPYC), summing to 10 s.", "Together these used 2.6 vCPU-hours."]}}